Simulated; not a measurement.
{"formula": "PbGa2Br8", "space_group": "C2/m", "property": "band gap under pressure", "method": {"name": "r²SCAN+rVV10, from cells of slightly less and more volume with the shape and atoms relaxed, at 0 K", "program": "dft", "known_error": "In our tests of r²SCAN on nine mostly stiff crystals without moments, the gap's dE/d ln V was on average 1.0 eV from the measured one and its dE/dP 7 meV per GPa, though a soft crystal's error per GPa can be many times that."}, "notes": ["Its molecules, chains or layers are only weakly bound to one another, so the modulus, and any slope per GPa, is rough.", "The slopes leave out spin–orbit coupling, which can change them.", "The remaining notes are on the crystal's structure and ground state.", "Without spin–orbit coupling, the gap in r²SCAN+rVV10 of a halide of Tl or Pb is typically about 10% too narrow.", "With spin–orbit coupling a gap in r²SCAN+rVV10 is usually too narrow, so it needn't be nearer the real one than the gap without."], "caution": "Some of these results are doubtful; see the notes after them.", "structure": {"cell": {"a": 14.122, "b": 8.022, "c": 6.66, "beta": 96.64}, "sites": [["Pb", "2a", 0, 0, 0], ["Ga", "4i", 0.1854, 0, 0.6333], ["Br", "4i", 0.1849, 0, 0.2791], ["Br", "4i", 0.3413, 0, 0.7748], ["Br", "8j", 0.0983, 0.2331, 0.73]], "relaxed_in": "r²SCAN+rVV10", "starting_structure": "a calculated one from the Open Quantum Materials Database"}, "values": {"gap_slope_with_pressure_meV_per_GPa": -275, "gap_slope_with_log_volume_eV": 2.4, "least_direct_gap_slope_with_log_volume_eV": 1.95, "hydrostatic_bulk_modulus_GPa": 8.7}, "ground_state": {"method": "r²SCAN+rVV10", "program": "dft", "energy_above_hull_meV_per_atom": 21, "band_gap_eV": 3.48, "band_gap_with_spin_orbit_eV": 3.12, "magnetic_order": "none"}, "notes_on_the_results": {"notes": ["With 2% less and more volume (steps of 0.02 in ln V), and the shape and atoms relaxed, the pressure changes by +0.19 and −0.16 GPa, which is a bulk modulus of 8.7 GPa. Each 1% of volume changes a by 0.19%, b by 0.71% and c by 0.09%, and the angles too.", "The r²SCAN+rVV10 gap changes by −48 meV when squeezed and by +48 meV when stretched, so dE/d ln V is 2.40 eV and dE/dP is −275.0 meV per GPa.", "The least direct gap changes by −39 meV when squeezed and by +39 meV when stretched, so its dE/d ln V is 1.95 eV and its dE/dP is −223.3 meV per GPa.", "Its elastic constants didn't settle whether the structure is mechanically stable, and these results are for it with its symmetry kept.", "The remaining notes are on the crystal's structure and ground state.", "The crystal's relaxation moved far from the starting structure.", "The crystal lies 21 meV per atom above another structure of this formula, one from Alexandria in space group C2/c."]}, "run_times": {"this_property": ["r²SCAN+rVV10 relaxation in a fixed cell, 9 runs (11 atoms, 120 k-points): from 7 s (1 step) to 24 s (4 steps) on 16 vCPUs, summing to 1.8 min.", "r²SCAN+rVV10 single point with band energies, 3 runs (11 atoms, 30 k-points): from 11 s (bands at 39 k-points) to 13 s (bands at 34 k-points) on 16 vCPUs (Intel Xeon), summing to 36 s.", "Together these used 38 vCPU-minutes."]}}